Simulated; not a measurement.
{"formula": "Au2Zn8Sn", "space_group": "C2/m", "property": "optical response and colour of a metal", "method": {"name": "r²SCAN", "program": "dft", "known_error": "In our tests on 21 metals, its reflectance near 633 nm missed the measured one by 4 percentage points in the median, but by 19 to 28 in copper, TiN and AuAl₂, and in an earlier test by 38 in VN."}, "notes": ["The spectrum is that of independent particles, without local fields or spin–orbit coupling. The free electrons' damping isn't calculated, but taken as 0.1 eV. The transitions between bands are smeared by 0.1 eV, and their lifetimes, which would smooth peaks and dips, are left out.", "A reflectance is a flat surface's at normal incidence, and the colour is that of its mirror reflection in daylight. They and ε are means over polarisations. The film is free-standing and has that mean ε, and the sunlight is AM1.5G. The sphere is far smaller than the wavelength, and a value for a range is a mean over photon energy.", "The lowest plasmon is taken as the first energy at which ε₁ rises through zero with an ε₂ under 2, or under 5 if that zero is sharp. The strongest peak of energy loss can lie far higher. Over 8 eV ε₁ often grazes zero, so the plasmon can be many eV wide, and another zero could have counted. Its energy hasn't been tested against measurement.", "The remaining notes are on the crystal's structure and ground state.", "r²SCAN puts grey tin, the reference for Sn, about 0.1 eV per atom too far below white tin, the metal (against the real difference in Mehl et al., arXiv:2010.07168). So a metal's formation energy can be about 0.1 eV too high for each Sn atom, as our fit to measured intermetallics also finds, with a wide scatter. That changes its energy above the hull only where elemental Sn is a competing phase."], "values": {"unscreened_plasma_energy_of_free_electrons_eV": 7.78, "least_unscreened_plasma_energy_over_polarisations_eV": 6.79, "polarisation_of_plasmon_and_onset": "in the direction in which the crystal conducts best", "lowest_plasmon_eV": 10.97, "interband_onset_eV": null, "reflectance_percent": {"450 nm": 86, "550 nm": 88, "633 nm": 88, "650 nm": 88}, "permittivity_at_633_nm": {"ε1": -36, "ε2": 16}, "interband_ε2": {"0.5 eV": 181, "0.75 eV": 104, "1 eV": 63, "1.25 eV": 41, "1.5 eV": 30, "2 eV": 14, "3 eV": 5.1, "5 eV": 2.5}, "plasmonic_quality_−ε1/ε2_at_633_nm": 2.2, "colour_CIELAB": {"L*": 95, "a*": 0, "b*": 1, "C*": 1}, "sunlight_absorbed_by_an_opaque_piece_percent": 12, "daylight_through_a_10_nm_film_percent": 17, "width_of_hyperbolic_range_eV": 0.0, "absorption_of_a_small_sphere_in_water_um2_per_um3": {"400 to 700 nm": 5.5, "700 to 1350 nm": 1.2}, "mean_interband_ε2_from_800_to_2500_nm": 74}, "structure": {"cell": {"a": 11.431, "b": 5.422, "c": 6.086, "beta": 96.2}, "sites": [["Au", "4i", 0.2405, 0, 0.2182], ["Zn", "4i", 0.2829, 0, 0.81], ["Zn", "4i", 0.4749, 0, 0.1959], ["Zn", "8j", 0.1134, 0.2368, 0.4978], ["Sn", "2a", 0, 0, 0]], "relaxed_in": "r²SCAN", "starting_structure": "a calculated one from the Alexandria database"}, "ground_state": {"method": "r²SCAN", "program": "dft", "energy_above_hull_meV_per_atom": 136, "magnetic_order": "none"}, "notes_on_the_results": {"notes": ["The free electrons' plasma energy is 7.78 eV (8.4 along b, 8.1 at 33° from c and 6.8 at 27° from a). The plasmon is given for light polarised in the direction in which the crystal conducts best. With the transitions between bands, the lowest plasmon lies at 10.97 eV, where that polarisation's ε₁ rises through zero and ε₂, with the free electrons' part, is 1.1.", "For light polarised in the direction in which the crystal conducts best, the ε₂ of the transitions between bands is already over 1 at 0.3 eV, the lowest energy that is looked at, so no onset is given. A clear window, in which it stays under 1 just above the plasmon, is looked for only where the plasmon lies under 5 eV.", "At 633 nm, depending on the polarisation, the reflectance runs from 83 to 91%, a contrast of 9 points by the unrounded values.", "The absorption of a small sphere of it in water has no strong, clear peak between 0.5 and 5 eV, but rises to 208 μm² per μm³ by 5 eV. The sphere's plasmon needs ε₁ near −3.5 and a small ε₂."]}, "run_times": {"this_property": ["r²SCAN single point with independent-particle optics (11 atoms, 360 k-points, 180-point k-mesh for the optics, 133 bands, k·p interpolation between the k-points): 85 s on 16 vCPUs (Intel Xeon)."]}}